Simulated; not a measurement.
{"formula": "Nb3FeN", "space_group": "Cmcm", "property": "relaxed structure and formation energy", "method": {"name": "r²SCAN", "program": "dft", "known_error": "On magnetic metals in our tests, it missed measured formation enthalpies by 0.08 eV per atom and volumes by 2% on average. Its competing phases and elements may have used any of our builds. Put on one zero, their energies agreed within 0.13 meV per atom in nine of ten, but about one magnetic run in fifty ended in another state."}, "notes": ["A learned potential took the relaxation's first steps, and DFT finished it. No distortion of lower symmetry was looked for, except any that an order of spins or orbitals brings, so the crystal may be unstable against one.", "The hull is built from a list of measured and predicted phases of these elements, in the same method. Most of those were relaxed by a learned potential and then loosely by DFT, which in a few left the potential's cell as it was.", "In our tests the cohesive energies of 22 transition metals missed by 0.4 eV per atom on average, and a compound carries its elements' errors in proportion.", "The states at the Fermi level are averaged over about 0.1 eV.", "A label such as Nb1 counts that element's sites, in the structure's order.", "The formation energy is relative to bcc Nb, ferromagnetic bcc Fe and N₂ molecules.", "Our list of phases has no other structure of this formula, so none was compared.", "r²SCAN can give a metal moments that are too large, or that the real one lacks, and can choose the wrong order."], "values": {"formation_energy_eV_per_atom": -0.565, "energy_above_hull_meV_per_atom": 78, "cohesive_energy_eV_per_atom": 6.32, "band_gap_eV": 0.0, "states_at_fermi_level_per_eV_per_atom": 0.67, "unenhanced_sommerfeld_coefficient_mJ_per_K2_per_mol_of_atoms": 1.58, "density_g_per_cm3": 8.26, "volume_Å3_per_atom": 14.02, "magnetic_order": "antiferromagnetic", "kind_of_order_is_decided_in_this_method": true, "net_moment_μB_per_formula_unit": 0.0, "dimensions_of_bonding": 3, "is_polar": false, "nearest_neighbours_Å": {"Nb–N": 2.17, "Nb–Fe": 2.54}, "neighbours": {"Nb1": "2 N at 2.17 Å (147° apart), 2 Fe at 2.54 Å and 10 Nb (4 at 3.06, 4 at 3.10 and 2 at 3.15 Å)", "Nb2": "2 N at 2.19 Å (92° apart), 3 Fe (2 at 2.61 and 1 at 2.78 Å) and 10 Nb at 3.03 to 3.27 Å", "Fe": "8 Nb (2 at 2.54, 4 at 2.61 and 2 at 2.78 Å)", "N": "6 Nb (2 at 2.17 and 4 at 2.19 Å) [NNb₆ octahedron]"}, "shortest_distances_of_other_pairs_Å": {"Fe–Fe": 3.15}, "lowest_mixture_of_other_formulas": [{"formula": "Nb2N", "space_group": "P-31m", "share_of_atoms": 0.6, "formation_energy_eV_per_atom": -1.052, "structure_is_from": "the Materials Project"}, {"formula": "Nb6Fe7", "space_group": "R-3m", "share_of_atoms": 0.371, "formation_energy_eV_per_atom": -0.033, "structure_is_from": "the Materials Project"}, {"formula": "Nb", "share_of_atoms": 0.029}], "energy_above_that_mixture_meV_per_atom": 78}, "structure": {"cell": {"a": 3.154, "b": 10.672, "c": 8.329}, "sites": [["Nb", "4c", 0, 0.0573, 0.25], ["Nb", "8f", 0, 0.3646, 0.0539], ["Fe", "4c", 0, 0.7437, 0.25], ["N", "4a", 0, 0, 0]], "relaxed_in": "r²SCAN", "before_relaxation": {"source": "a calculated one from the Alexandria database", "space_group": "Cmcm", "cell": {"a": 3.169, "b": 10.582, "c": 8.39}, "sites": [["Nb", "4c", 0, 0.0619, 0.25], ["Nb", "8f", 0, 0.3642, 0.0573], ["Fe", "4c", 0, 0.7461, 0.25], ["N", "4a", 0, 0, 0]]}}, "run_times": {"relaxation_and_ground_state": ["The learned potential PET-OMat, first guess at the structure, which DFT may not use (10 atoms): 13 s on 4 vCPUs (AMD EPYC).", "r²SCAN single point, 6 runs (10 atoms): from 15 s (320 k-points, light settings) to 48 s (288 k-points, spin-polarised, light settings) on 4 vCPUs (Intel Xeon), summing to 3.2 min.", "r²SCAN single point, 19 runs (spin-polarised): from 9 s (10 atoms, 400 k-points, light settings) to 85 s (40 atoms, 120 k-points, light settings) on 16 vCPUs, summing to 8.9 min.", "r²SCAN relaxation, 4 runs (spin-polarised): from 14 s (10 atoms, 288 k-points, 6 steps) to 34 s (20 atoms, 384 k-points, 4 steps) on 16 vCPUs (AMD EPYC), summing to 95 s.", "r²SCAN single point with band energies (20 atoms, 384 k-points, bands at 177 k-points, spin-polarised): 2.2 min on 16 vCPUs (Intel Xeon).", "Together these used 3.6 vCPU-hours."]}}